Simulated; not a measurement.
{"layers_of": "CH3", "formula": "CH3", "series": "Only the coverage changes.", "face": "Ru(0001)", "about": "Part of a network of reactions for the thermal atomic layer deposition of Ru on itself. The slab was cut from the crystal at rev-vdW-DF2's lattice (a = 2.711, c = 4.276 Å), and is 6.4 Å thick, with its lowest 50% of atoms held. In rev-vdW-DF2's tests of this slab with Cl, CO and an adatom, a finer k-mesh than the energies' moved an energy of adsorption by up to 0.01 eV (0.5%), a wider cell (where the site was the same) by 0.01 eV (0.6%), and more held layers by 0.07 eV (3.3%), where the percentages are of those energies' mean size.", "method": "Plane-wave PAW DFT in our DFT code. rev-vdW-DF2 made the structures and vibrations, from starts that learned potentials proposed, and r²SCAN+rVV10, optB88-vdW and RPBE are single points on those structures. optB88-vdW is close kin to rev-vdW-DF2, so their agreement shows little. RPBE has no dispersion, so it binds large fragments too weakly, to the slab and to each other. A star marks what is adsorbed. Energies are electronic, with no zero-point energy unless they say so. PET-MAD ran with D3 dispersion. The slab is Ru64, with its lowest 32 atoms held, in a cell of 1.02 nm² by 22.5 Å, with a dipole correction. Its k-mesh is 2×2 shifted for structures and 3×3 shifted for energies, which are extrapolated from a Gaussian smearing of 0.2 eV. Each energy had a search for lower electronic states. rev-vdW-DF2's also tested for a magnet, and the other methods have spin only where it found one. Each layer is the lowest that was found with every copy whole and touching the slab, and with no atom of the slab over about 1.8 Å from its site. It has to repeat with the cell, so an order that doesn't fit is missed. Copies may not come within bonding distance, of about 1.25 single bonds, except by metal, Si or B atoms, or as bare P. Nothing here tests a layer against breaking up, or against a compound of the film.", "known_errors": ["Against 9 binding energies of H, O and small molecules on Ru, Rh and Ir, derived from measurements, the mean absolute error was 0.33 eV (29% of the mean size) in rev-vdW-DF2, 0.49 (43%) in r²SCAN+rVV10, 0.33 (29%) in optB88-vdW and 0.29 (25%) in RPBE. In rev-vdW-DF2, all of them were too strong. RPBE's error is mostly that of NH₃ and two alkanes, which it binds too weakly or not at all. In rev-vdW-DF2, 7 differences between them of over 0.2 eV (0.61 on average) were 25% off, and 100% had the right sign. So rev-vdW-DF2 missed our pass mark (0.2 eV and 25%, with differences under 50% off and 85% right in sign). Trends between faces are barely tested. No measured case had a halogen, a precursor or a large ligand, or was on Mo or a compound.", "Against the 7 densest layers seen in vacuum on Ru and Rh, the mean absolute error was 0.10 of a layer (17% of the mean size) in rev-vdW-DF2, 0.14 (23%) in r²SCAN+rVV10, 0.10 (17%) in optB88-vdW and 0.08 (14%) in RPBE. Ours end where one more molecule binds by under 30 kT, partly at assumed temperatures, and Cl's and Br's were 56% and 31% too dense in rev-vdW-DF2, though slow sticking may limit the measured ones. Against 2 measured falls of binding with coverage on Ru, the mean absolute error was 0.18 eV (41% of the mean size) in rev-vdW-DF2, 0.15 (34%) in r²SCAN+rVV10, 0.18 (40%) in optB88-vdW and 0.07 (16%) in RPBE. So rev-vdW-DF2 met our pass mark (20% in the layers, and 0.2 eV and 50% in the falls). No measured case was of a large ligand, or on Mo or a compound.", "For 42 random fragments and faces, a search twice as long from another seed differed by 0.010 eV a copy on average over 216 counts (4% of their mean change with coverage), and 0.24 at worst, where no atom of the slab had moved by over 0.8 Å. Where one had, it was 0.037 eV a copy on average over 69 counts (11% of their mean change with coverage), and 0.23 at worst.", "In 54 random cases with no spin in the narrower cells, VASP's r²SCAN+rVV10 gave the changes in a copy's mean energy with coverage within 0.011 eV of this program's on average (2.4% of their mean size), and 0.05 eV at worst."], "search": "At each count the learned potential PET-MAD began 80 to 96 relaxations, of ordered and random arrangements and of changes to the lowest. Another learned potential also ranked the lowest, with short anneals. DFT relaxed up to 5 of each count, and a lower one may exist.", "reaction": "CH3(g) → CH3*", "how_to_read": "A further copy's energy is the mean for those added since the row before. Structures have z from the clean slab's highest atom, and leave out H. Distances between copies leave out H. Only the last listed copy vibrates, with everything else still, and it needn't be a typical one.", "clean_face_in_rev-vdW-DF2": {"sides_Å": [[10.84, 0.0], [-5.42, 9.39]], "repeats_of_its_smallest_cell": 16, "work_function_eV": 5.3, "highest_atoms_Å": "Ru 0.01 1.56 -2.06; Ru -1.35 3.91 -2.06; Ru -2.70 6.26 -2.06; Ru -4.06 8.60 -2.06; Ru 2.72 1.56 -2.06; Ru 1.36 3.91 -2.06; Ru 0.01 6.26 -2.06; Ru -1.35 8.60 -2.06; Ru 5.43 1.56 -2.06; Ru 4.07 3.91 -2.06; Ru 2.72 6.26 -2.06; Ru 1.36 8.60 -2.06; Ru 8.14 1.56 -2.06; Ru 6.78 3.91 -2.06; Ru 5.43 6.26 -2.06; Ru 4.07 8.60 -2.06; Ru 1.36 0.78 0.00; Ru 0.00 3.13 0.00; Ru -1.35 5.48 0.00; Ru -2.71 7.82 0.00; Ru 4.07 0.78 0.00; Ru 2.71 3.13 0.00; Ru 1.36 5.48 0.00; Ru 0.00 7.82 0.00; Ru 6.78 0.78 0.00; Ru 5.42 3.13 0.00; Ru 4.07 5.48 0.00; Ru 2.71 7.82 0.00; Ru 9.49 0.78 0.00; Ru 8.13 3.13 0.00; Ru 6.78 5.48 0.00; Ru 5.42 7.82 0.00"}, "layers": [{"copies": 1, "per_nm²": 1.0, "each_further_copy_eV": {"rev-vdW-DF2": -2.48, "r²SCAN+rVV10": -2.46, "optB88-vdW": -2.33, "RPBE": -1.78, "range": "0.70 eV, 31% of their mean size (0.15 eV without RPBE)", "signs": "agree"}, "in_rev-vdW-DF2": {"copies_by_their_bonds": {"C to 3 Ru": 1}, "bonds_to_the_slab_Å": {"C–Ru": "2.28 to 2.29"}, "mean_bader_charge_e": -0.29, "work_function_eV": 4.92, "largest_move_of_a_slab_atom_Å": 0.04, "the_last_copy's_wavenumbers_cm-1": "226 229 374 434 439 470 1169 1279 1282 2699 2750 2753", "structure_Å": "C 6.77 2.35 1.71"}}, {"copies": 3, "per_nm²": 2.9, "each_further_copy_eV": {"rev-vdW-DF2": -2.43, "r²SCAN+rVV10": -2.41, "optB88-vdW": -2.28, "RPBE": -1.71, "range": "0.72 eV, 33% of their mean size (0.15 eV without RPBE)", "signs": "agree"}, "mean_of_all_copies_eV": {"rev-vdW-DF2": -2.44, "r²SCAN+rVV10": -2.42, "optB88-vdW": -2.3, "RPBE": -1.73}, "in_rev-vdW-DF2": {"copies_by_their_bonds": {"C to 3 Ru": 3}, "bonds_to_the_slab_Å": {"C–Ru": "2.27 to 2.31"}, "to_the_nearest_other_copy_Å": "4.15 to 4.16", "mean_bader_charge_e": -0.31, "work_function_eV": 4.31, "largest_move_of_a_slab_atom_Å": 0.05, "the_last_copy's_wavenumbers_cm-1": "220 233 371 410 464 484 1155 1280 1289 2694 2743 2763", "structure_Å": "C 2.72 1.55 1.71; C 5.42 4.70 1.71; C -1.37 2.35 1.71"}}, {"copies": 4, "per_nm²": 3.9, "each_further_copy_eV": {"rev-vdW-DF2": -2.36, "r²SCAN+rVV10": -2.33, "optB88-vdW": -2.22, "RPBE": -1.64, "range": "0.72 eV, 34% of their mean size (0.14 eV without RPBE)", "signs": "agree"}, "mean_of_all_copies_eV": {"rev-vdW-DF2": -2.42, "r²SCAN+rVV10": -2.4, "optB88-vdW": -2.28, "RPBE": -1.71}, "in_rev-vdW-DF2": {"copies_by_their_bonds": {"C to 3 Ru": 4}, "bonds_to_the_slab_Å": {"C–Ru": "2.27 to 2.31"}, "to_the_nearest_other_copy_Å": "4.14 to 4.16", "mean_bader_charge_e": -0.32, "work_function_eV": 4.04, "largest_move_of_a_slab_atom_Å": 0.04, "the_last_copy's_wavenumbers_cm-1": "218 222 345 406 421 463 1147 1271 1282 2680 2726 2758", "structure_Å": "C 2.70 1.56 1.71; C 5.42 4.70 1.71; C -1.36 2.36 1.71; C 1.35 8.60 1.71"}}, {"copies": 6, "per_nm²": 5.9, "each_further_copy_eV": {"rev-vdW-DF2": -2.1, "r²SCAN+rVV10": -2.06, "optB88-vdW": -2.02, "RPBE": -1.38, "range": "0.72 eV, 38% of their mean size (0.08 eV without RPBE)", "signs": "agree"}, "mean_of_all_copies_eV": {"rev-vdW-DF2": -2.31, "r²SCAN+rVV10": -2.29, "optB88-vdW": -2.19, "RPBE": -1.6}, "in_rev-vdW-DF2": {"copies_by_their_bonds": {"C to 3 Ru": 4, "C to 2 Ru": 2}, "bonds_to_the_slab_Å": {"C–Ru": "2.17 to 2.46"}, "to_the_nearest_other_copy_Å": "3.45 to 3.56", "mean_bader_charge_e": -0.32, "work_function_eV": 3.84, "largest_move_of_a_slab_atom_Å": 0.09, "the_last_copy_is_bonded": "C to 2 Ru", "the_last_copy's_wavenumbers_cm-1": "167 226 308 402 616 639 1218 1270 1412 2492 2943 3010", "structure_Å": "C 2.63 9.42 1.71; C 1.40 3.85 1.73; C 4.89 6.82 1.93; C 2.63 0.03 1.71; C 6.83 3.85 1.73; C -0.53 6.82 1.93"}}, {"copies": 7, "per_nm²": 6.9, "each_further_copy_eV": {"rev-vdW-DF2": -2.09, "r²SCAN+rVV10": -1.97, "optB88-vdW": -2.14, "RPBE": -1.47, "range": "0.67 eV, 35% of their mean size (0.17 eV without RPBE)", "signs": "agree"}, "mean_of_all_copies_eV": {"rev-vdW-DF2": -2.28, "r²SCAN+rVV10": -2.24, "optB88-vdW": -2.18, "RPBE": -1.58}, "in_rev-vdW-DF2": {"copies_by_their_bonds": {"C to 3 Ru": 4, "C to 1 Ru": 2, "C to 2 Ru": 1}, "bonds_to_the_slab_Å": {"C–Ru": "2.15 to 2.42"}, "to_the_nearest_other_copy_Å": "3.29 to 4.00", "mean_bader_charge_e": -0.31, "work_function_eV": 4.08, "largest_move_of_a_slab_atom_Å": 0.07, "the_last_copy_is_bonded": "C to 1 Ru", "the_last_copy's_wavenumbers_cm-1": "86 150 189 419 631 640 1122 1390 1394 2926 2995 3009", "structure_Å": "C 1.44 7.01 1.72; C -4.06 8.60 1.74; C -1.48 5.57 2.20; C 5.20 0.76 1.91; C 5.47 4.75 1.71; C -1.36 2.30 1.72; C 2.47 3.08 2.21"}}, {"copies": 8, "per_nm²": 7.9, "each_further_copy_eV": {"rev-vdW-DF2": -2.02, "r²SCAN+rVV10": -1.88, "optB88-vdW": -2.04, "RPBE": -1.3, "range": "0.74 eV, 41% of their mean size (0.16 eV without RPBE)", "signs": "agree"}, "mean_of_all_copies_eV": {"rev-vdW-DF2": -2.25, "r²SCAN+rVV10": -2.2, "optB88-vdW": -2.17, "RPBE": -1.54}, "in_rev-vdW-DF2": {"copies_by_their_bonds": {"C to 1 Ru": 4, "C to 3 Ru": 4}, "bonds_to_the_slab_Å": {"C–Ru": "2.15 to 2.31"}, "to_the_nearest_other_copy_Å": "3.27", "mean_bader_charge_e": -0.29, "work_function_eV": 4.34, "largest_move_of_a_slab_atom_Å": 0.07, "the_last_copy_is_bonded": "C to 3 Ru", "the_last_copy's_wavenumbers_cm-1": "244 262 377 435 454 500 1153 1301 1301 2759 2811 2822", "structure_Å": "C 3.92 0.86 2.21; C 6.63 5.56 2.21; C 6.81 2.33 1.71; C -1.32 7.02 1.71; C -5.39 9.37 1.71; C -0.14 3.21 2.21; C 2.57 7.91 2.21; C 2.74 4.68 1.71"}}, {"copies": 9, "per_nm²": 8.8, "each_further_copy_eV": {"rev-vdW-DF2": -0.99, "r²SCAN+rVV10": -0.93, "optB88-vdW": -0.99, "RPBE": -0.14, "range": "0.85 eV, 111% of their mean size (0.06 eV without RPBE)", "signs": "agree"}, "mean_of_all_copies_eV": {"rev-vdW-DF2": -2.11, "r²SCAN+rVV10": -2.06, "optB88-vdW": -2.04, "RPBE": -1.39}, "in_rev-vdW-DF2": {"copies_by_their_bonds": {"C to 1 Ru": 4, "C to 2 Ru; H to 1 Ru": 2, "C to 3 Ru": 2, "C to 2 Ru": 1}, "bonds_to_the_slab_Å": {"C–Ru": "2.15 to 2.48", "H–Ru": "1.92 to 1.93"}, "to_the_nearest_other_copy_Å": "2.79 to 3.47", "mean_bader_charge_e": -0.28, "work_function_eV": 4.29, "largest_move_of_a_slab_atom_Å": 0.25, "the_last_copy_is_bonded": "C to 3 Ru", "the_last_copy's_wavenumbers_cm-1": "193 227 350 395 422 477 1134 1326 1338 2815 2888 2939", "structure_Å": "C -0.28 7.74 2.21; C 1.60 5.16 2.18; C 7.01 1.06 2.18; C -4.01 7.81 1.93; C -2.03 4.55 1.90; C 4.04 7.83 1.93; C 5.30 4.54 1.75; C 3.51 1.59 1.96; C -0.02 1.73 1.76"}}, {"copies": 10, "per_nm²": 9.8, "each_further_copy_eV": {"rev-vdW-DF2": -0.63, "r²SCAN+rVV10": -0.55, "optB88-vdW": -0.53, "RPBE": 0.38, "range": "1.01 eV, 193% of their mean size (0.10 eV without RPBE)", "signs": "differ, but only by RPBE's"}, "mean_of_all_copies_eV": {"rev-vdW-DF2": -1.96, "r²SCAN+rVV10": -1.91, "optB88-vdW": -1.89, "RPBE": -1.21}, "in_rev-vdW-DF2": {"copies_by_their_bonds": {"C to 1 Ru": 5, "C to 2 Ru; H to 1 Ru": 3, "C to 3 Ru": 1, "C to 3 Ru; H to 1 Ru": 1}, "bonds_to_the_slab_Å": {"C–Ru": "2.15 to 2.49", "H–Ru": "1.91 to 1.93"}, "to_the_nearest_other_copy_Å": "2.74 to 3.31", "mean_bader_charge_e": -0.27, "work_function_eV": 4.33, "largest_move_of_a_slab_atom_Å": 0.24, "the_last_copy_is_bonded": "C to 3 Ru; H to 1 Ru", "the_last_copy's_wavenumbers_cm-1": "252 334 418 479 628 811 1213 1331 1475 2400 2802 3001", "structure_Å": "C 8.15 0.03 1.64; C 5.97 4.40 1.93; C 1.38 1.52 2.06; C 4.68 1.98 1.92; C 5.11 7.66 2.19; C 2.67 5.30 1.86; C -2.71 7.88 2.21; C 0.24 7.86 2.21; C 8.51 2.94 2.18; C -0.02 4.87 1.73"}}, {"copies": 12, "per_nm²": 11.8, "each_further_copy_eV": {"rev-vdW-DF2": 0.05, "r²SCAN+rVV10": 0.13, "optB88-vdW": 0.18, "RPBE": 1.05, "range": "1.00 eV, 284% of their mean size (0.13 eV without RPBE)", "signs": "agree"}, "mean_of_all_copies_eV": {"rev-vdW-DF2": -1.63, "r²SCAN+rVV10": -1.57, "optB88-vdW": -1.54, "RPBE": -0.83}, "in_rev-vdW-DF2": {"copies_by_their_bonds": {"C to 1 Ru": 8, "C to 3 Ru; H to 1 Ru (×2)": 4}, "bonds_to_the_slab_Å": {"C–Ru": "2.14 to 2.38", "H–Ru": "1.93 to 1.98"}, "to_the_nearest_other_copy_Å": "2.72 to 3.06", "mean_bader_charge_e": -0.26, "work_function_eV": 4.28, "largest_move_of_a_slab_atom_Å": 0.22, "the_last_copy_is_bonded": "C to 3 Ru; H to 1 Ru (×2)", "the_last_copy's_wavenumbers_cm-1": "316 355 426 452 674 781 1195 1385 1496 2666 2726 2961", "structure_Å": "C 5.26 3.22 2.24; C 0.28 0.20 2.08; C 2.43 4.89 2.08; C -2.55 7.92 2.24; C 5.70 0.20 2.08; C -0.16 3.22 2.24; C 8.01 1.57 1.66; C 0.12 6.27 1.66; C 2.87 7.92 2.24; C 7.86 4.89 2.08; C 5.54 6.27 1.66; C 2.59 1.57 1.66"}}, {"copies": 13, "per_nm²": 12.8, "each_further_copy_eV": {"rev-vdW-DF2": 2.09, "r²SCAN+rVV10": 2.45, "optB88-vdW": 2.18, "RPBE": 2.77, "range": "0.68 eV, 29% of their mean size (0.36 eV without RPBE)", "signs": "agree"}, "mean_of_all_copies_eV": {"rev-vdW-DF2": -1.34, "r²SCAN+rVV10": -1.26, "optB88-vdW": -1.25, "RPBE": -0.56}, "in_rev-vdW-DF2": {"copies_by_their_bonds": {"C to 1 Ru": 7, "C to 2 Ru; H to 1 Ru": 3, "C to 3 Ru; H to 1 Ru (×2)": 3}, "bonds_to_the_slab_Å": {"C–Ru": "2.04 to 2.37", "H–Ru": "1.75 to 1.99"}, "to_the_nearest_other_copy_Å": "2.47 to 2.88", "mean_bader_charge_e": -0.24, "work_function_eV": 4.17, "largest_move_of_a_slab_atom_Å": 0.68, "the_last_copy_is_bonded": "C to 1 Ru", "the_last_copy's_wavenumbers_cm-1": "308 335 403 500 769 813 1210 1445 1457 2974 3041 3099", "structure_Å": "C -2.02 4.64 2.00; C 6.52 2.94 2.01; C 4.05 8.79 1.64; C 1.44 8.84 1.55; C 1.11 0.99 2.24; C 1.10 3.98 1.59; C 5.38 5.61 1.82; C -3.30 7.68 2.15; C 3.31 3.30 2.62; C 4.29 0.64 2.27; C 2.75 6.60 2.22; C -0.33 7.01 2.52; C 8.80 2.25 2.66"}}], "denser_layers": "The search stopped once further copies bound over 3.5 eV more weakly than a lone one on PET-MAD. Beyond 12 in the cell further copies are unbound against CH3(g) in every method, so those rows are forced packings. A real layer may saturate well before that.", "lower_structures": ["In rev-vdW-DF2, with 13 in the cell, a start in which two copies came within bonding distance ended 3.35 eV a cell lower, so that layer is at best metastable."], "whether_the_methods_agree_on_further_copies": {"margin_eV": 0.05, "on_each_member's_sign": {"agree": 8, "disagree": 1, "too_close_to_tell": 1}, "on_each_pair's_order": {"agree": 43, "disagree": 1, "too_close_to_tell": 1}}, "run_times": ["a search for a fragment's layers with the learned potential PET-MAD (120 atoms): 2,572 s on 16 vCPUs (AMD EPYC).", "anneals by molecular dynamics, and relaxations with a learned potential, and not DFT, 10 runs (68 to 116 atoms): 88 to 169 s each on one shared H100.", "relaxations with a learned potential, and not DFT, 10 runs (68 to 116 atoms): 1 to 4 s each on one shared H100.", "rev-vdW-DF2 relaxation of a slab in our DFT code, 43 runs (64 to 116 atoms): 29 to 349 s each on 16 vCPUs (AMD EPYC).", "rev-vdW-DF2 single point on a slab in our DFT code, with a search for lower electronic states, 12 runs (64 to 116 atoms): 16 to 310 s each on 16 vCPUs (AMD EPYC).", "r²SCAN+rVV10 single point on a slab in our DFT code, with a search for lower electronic states, 11 runs (64 to 116 atoms): 98 to 135 s each on 16 vCPUs (AMD EPYC).", "optB88-vdW single point on a slab in our DFT code, with a search for lower electronic states, 11 runs (64 to 116 atoms): 32 to 52 s each on 16 vCPUs (AMD EPYC).", "RPBE single point on a slab in our DFT code, with a search for lower electronic states, 11 runs (64 to 116 atoms): 24 to 49 s each on 16 vCPUs (AMD EPYC).", "rev-vdW-DF2 force constants of an adsorbate by finite differences in our DFT code, 10 runs (68 to 116 atoms): 267 to 382 s each on 16 vCPUs (AMD EPYC)."]}